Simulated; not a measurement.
{"formula": "TiCoRhZn", "space_group": "F-43m", "property": "magnetic moments under pressure", "method": {"name": "r²SCAN, from cells of slightly less and more volume with the shape and atoms relaxed, at 0 K", "program": "dft", "known_error": "In our tests of r²SCAN on three strongly magnetic metals, the net moment's fall with pressure was within 12% of the measured one in two of them, but three times too small in YFe₂, and in 29 crystals whose d ln m/d ln V was 1 or more, another meta-GGA found no magnetic order in half, and typically differed by a factor of two in the rest."}, "notes": ["The remaining notes are on the crystal's structure and ground state.", "r²SCAN puts the magnetic metals Cr, Fe and Co too low in energy beside many of their compounds, so one that has been made can seem unstable, most of all where that element is among its competing phases.", "r²SCAN can give a metal moments that are too large, or that the real one lacks, and can choose the wrong order."], "structure": {"cell": {"a": 5.923}, "sites": [["Ti", "4a", 0, 0, 0], ["Co", "4c", 0.25, 0.25, 0.25], ["Rh", "4d", 0.75, 0.75, 0.75], ["Zn", "4b", 0.5, 0.5, 0.5]], "relaxed_in": "r²SCAN", "starting_structure": "a calculated one from the Open Quantum Materials Database"}, "values": {"log_moment_slope_with_log_volume": 6.32, "hydrostatic_bulk_modulus_GPa": 181}, "ground_state": {"method": "r²SCAN", "program": "dft", "energy_above_hull_meV_per_atom": 34, "magnetic_order": "antiferromagnetic"}, "notes_on_the_results": {"notes": ["With 2% less and more volume (steps of 0.02 in ln V), and the shape and atoms relaxed, in the same magnetic order, the pressure changes by +3.79 and −3.44 GPa, which is a bulk modulus of 181 GPa.", "The integral of the spin density's size, which is 0.33 μB per atom, changes by −13.33% when squeezed and by +11.93% when stretched, so d ln m/d ln V is 6.32."]}, "run_times": {"this_property": ["r²SCAN relaxation in a fixed cell, 7 runs (16 atoms, 500 k-points, spin-polarised, 1 step): 32 to 47 s each on 16 vCPUs (AMD EPYC), summing to 4.6 min."]}}